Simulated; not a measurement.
{"series": "Competing phases: rutile TiO₂ with 4 M for Ti and 4 Ta for Ti in 8 formula units, in the lowest arrangement found, stress-free", "what_changes": "M", "about": "These values are gathered from the members' own records, and the series may have further members that aren't given here. A pair of members is compared in the methods that have both. The methods disagree on it if two put it in opposite orders, each by more than any stated margin, and it's otherwise too close to tell if one is within that margin. Signs are counted likewise. A percentage is null where the mean size is within the margin. Agreement between methods doesn't show that they're right.", "quantities": [{"quantity": "the anatase phase's energy over the rutile one's, in meV per formula unit", "methods_and_checks": ["DFT in VASP at 0 K, in small ordered cells, from structures that the learned potential PET-MAD proposed. Each functional has its own relaxations, but for HSE06, which is on the r²SCAN+rVV10 structures. Of the checks against measurements that bear on such cells, r²SCAN+rVV10 passed none and missed 1, as the members' records say. A doped cell is one arrangement in one shape of cell, either of which can decide the sign of a change. Every method here puts undoped anatase, brookite and α-PbO₂-type TiO₂ below rutile, though all three are measured to lie above it."], "members": [{"member": "Al", "note": "As the cell repeats, its added Al and Ta atoms form an endless network of sites under 4.7 Å apart.", "r²SCAN+rVV10": 58.2, "PBEsol": 0.4, "LDA": 36.5, "HSE06": -32.1}, {"member": "Ga", "note": "As the cell repeats, its added Ga and Ta atoms form an endless network of sites under 4.7 Å apart.", "r²SCAN+rVV10": 66.6, "PBEsol": -8.7, "LDA": 30.2, "HSE06": -39.7}, {"member": "In", "note": "As the cell repeats, its added In and Ta atoms form an endless network of sites under 4.7 Å apart.", "r²SCAN+rVV10": 84.7, "PBEsol": -2.0, "LDA": 35.3, "HSE06": -35.4}, {"member": "Sc", "note": "As the cell repeats, its added Sc and Ta atoms form an endless network of sites under 4.7 Å apart.", "r²SCAN+rVV10": 43.3, "PBEsol": -26.6, "LDA": 5.9, "HSE06": -57.6}], "agreement": {"margin": 1.5, "all methods": {"on_each_member's_sign": {"agree": 0, "disagree": 4}, "on_each_pair's_order": {"agree": 4, "disagree": 2}}, "PBEsol against r²SCAN+rVV10": {"on_each_member's_sign": {"agree": 0, "disagree": 3, "too_close_to_tell": 1}, "on_each_pair's_order": {"agree": 4, "disagree": 2}, "mean_difference": -72.4, "mean_absolute_difference_as_percent_of_the_mean_size": 114.6, "mean_absolute_difference_in_changes_between_members_as_percent_of_their_mean_size": 69.5}, "LDA against r²SCAN+rVV10": {"on_each_member's_sign": {"agree": 4, "disagree": 0}, "on_each_pair's_order": {"agree": 4, "disagree": 1, "too_close_to_tell": 1}, "mean_difference": -36.2, "mean_absolute_difference_as_percent_of_the_mean_size": 57.3, "mean_absolute_difference_in_changes_between_members_as_percent_of_their_mean_size": 63.4}, "HSE06 against r²SCAN+rVV10": {"on_each_member's_sign": {"agree": 0, "disagree": 4}, "on_each_pair's_order": {"agree": 4, "disagree": 2}, "mean_difference": -104.0, "mean_absolute_difference_as_percent_of_the_mean_size": 165.2, "mean_absolute_difference_in_changes_between_members_as_percent_of_their_mean_size": 71.5}}}, {"quantity": "the α-PbO₂-type phase's energy over the rutile one's, in meV per formula unit", "methods_and_checks": ["DFT in VASP at 0 K, in small ordered cells, from structures that the learned potential PET-MAD proposed. Each functional has its own relaxations, but for HSE06, which is on the r²SCAN+rVV10 structures. Of the checks against measurements that bear on such cells, r²SCAN+rVV10 passed none and missed 1, as the members' records say. A doped cell is one arrangement in one shape of cell, either of which can decide the sign of a change. Every method here puts undoped anatase, brookite and α-PbO₂-type TiO₂ below rutile, though all three are measured to lie above it."], "members": [{"member": "Al", "note": "As the cell repeats, its added Al and Ta atoms form an endless network of sites under 4.7 Å apart.", "r²SCAN+rVV10": -94.4, "PBEsol": -88.1, "LDA": -104.4, "HSE06": -75.0}, {"member": "Ga", "note": "As the cell repeats, its added Ga and Ta atoms form an endless network of sites under 4.7 Å apart.", "r²SCAN+rVV10": -106.8, "PBEsol": -104.0, "LDA": -119.2, "HSE06": -89.4}, {"member": "In", "note": "As the cell repeats, its added In and Ta atoms form an endless network of sites under 4.7 Å apart.", "r²SCAN+rVV10": -138.4, "PBEsol": -130.5, "LDA": -138.9, "HSE06": -131.0}, {"member": "Sc", "note": "As the cell repeats, its added Sc and Ta atoms form an endless network of sites under 4.7 Å apart.", "r²SCAN+rVV10": -59.9, "PBEsol": -49.2, "LDA": -54.1, "HSE06": -51.1}], "agreement": {"margin": 1.5, "all methods": {"on_each_member's_sign": {"agree": 4, "disagree": 0}, "on_each_pair's_order": {"agree": 6, "disagree": 0}}, "PBEsol against r²SCAN+rVV10": {"on_each_member's_sign": {"agree": 4, "disagree": 0}, "on_each_pair's_order": {"agree": 6, "disagree": 0}, "mean_difference": 6.93, "mean_absolute_difference_as_percent_of_the_mean_size": 6.9, "mean_absolute_difference_in_changes_between_members_as_percent_of_their_mean_size": 10.2}, "LDA against r²SCAN+rVV10": {"on_each_member's_sign": {"agree": 4, "disagree": 0}, "on_each_pair's_order": {"agree": 6, "disagree": 0}, "mean_difference": -4.28, "mean_absolute_difference_as_percent_of_the_mean_size": 7.2, "mean_absolute_difference_in_changes_between_members_as_percent_of_their_mean_size": 25.9}, "HSE06 against r²SCAN+rVV10": {"on_each_member's_sign": {"agree": 4, "disagree": 0}, "on_each_pair's_order": {"agree": 6, "disagree": 0}, "mean_difference": 13.2, "mean_absolute_difference_as_percent_of_the_mean_size": 13.3, "mean_absolute_difference_in_changes_between_members_as_percent_of_their_mean_size": 18.0}}}]}